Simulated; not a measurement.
{"formula": "NaTcO4", "space_group": "I4_1/a", "property": "band gap under pressure", "method": {"name": "r²SCAN, from cells of slightly less and more volume with the shape and atoms relaxed, at 0 K", "program": "dft", "known_error": "In our tests of r²SCAN on nine mostly stiff crystals without moments, the gap's dE/d ln V was on average 1.0 eV from the measured one and its dE/dP 7 meV per GPa, though a soft crystal's error per GPa can be many times that."}, "notes": ["The remaining notes are on the crystal's structure and ground state.", "The gap in r²SCAN is typically 20 to 30% too narrow, by our tests."], "caution": "The crystal's structure or ground state is in some doubt; see the notes after the results.", "values": {"gap_slope_with_pressure_meV_per_GPa": -70.7, "gap_slope_with_log_volume_eV": 2.27, "least_direct_gap_slope_with_log_volume_eV": 2.27, "hydrostatic_bulk_modulus_GPa": 32.1}, "structure": {"origin_choice": 2, "cell": {"a": 5.305, "c": 11.659}, "sites": [["Na", "4a", 0, 0.25, 0.125], ["Tc", "4b", 0, 0.25, 0.625], ["O", "16f", 0.133, 0.0177, 0.7078]], "relaxed_in": "r²SCAN", "starting_structure": "a calculated one from the Open Quantum Materials Database"}, "ground_state": {"method": "r²SCAN", "program": "dft", "energy_above_hull_meV_per_atom": 0, "band_gap_eV": 3.18, "magnetic_order": "none"}, "notes_on_the_results": {"notes": ["With 2% less and more volume (steps of 0.02 in ln V), and the shape and atoms relaxed, the pressure changes by +0.69 and −0.59 GPa, which is a bulk modulus of 32.1 GPa. Each 1% of volume changes a by 0.37% and c by 0.26%.", "The r²SCAN gap changes by −45 meV when squeezed and by +46 meV when stretched, so dE/d ln V is 2.27 eV and dE/dP is −70.7 meV per GPa.", "The gap stays direct, so the least direct gap has nearly the same slope.", "The remaining notes are on the crystal's structure and ground state.", "Learned potentials relaxed some other structures of this formula and put them higher, and DFT didn't calculate them, so one may still be lower."]}, "run_times": {"this_property": ["r²SCAN relaxation in a fixed cell, 7 runs (12 atoms, 245 k-points): from 6 s (2 steps) to 12 s (3 steps) on 16 vCPUs (AMD EPYC), summing to 62 s.", "r²SCAN single point with band energies, 3 runs (12 atoms, 75 k-points, bands at 24 k-points): 8 to 9 s each on 4 vCPUs (AMD EPYC), summing to 26 s.", "Together these used 18 vCPU-minutes."]}}